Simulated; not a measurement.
{"series": "Os adatoms on Ge(100), with different endings", "what_changes": "the surface's ending", "about": "These values are gathered from the members' own records, and the series may have further members that aren't given here. A pair of members is compared in the methods that have both. The methods disagree on it if two put it in opposite orders, each by more than any stated margin, and it's otherwise too close to tell if one is within that margin. Signs are counted likewise. A percentage is null where the mean size is within the margin. Agreement between methods doesn't show that they're right.", "quantities": [{"quantity": "adsorption energy, in eV", "methods_and_checks": ["Plane-wave PAW in the DFT code. Sites and paths were searched on a learned potential that was corrected to each member's first method, and were converged in every semilocal one, while any hybrid's values are single points. An adsorption energy is from the clean slab and the free atom, and is negative where the atom binds. Against 26 measured adsorption energies of metal atoms, nearly all on metals, r²SCAN+rVV10's median error is 26% (0.53 eV; always guessing the measured median gives 15%), and it binds too strongly in 21. That misses our mark of 10%."], "members": [{"member": "Ge(100)-(2×1), with one H on each dimer atom", "note": "Its own record lists a doubt, and the adatom is only metastable on the surface. A rearranged structure has an adsorption energy of -5.54 eV in r²SCAN+rVV10. The search's lowest site opens no bond of the surface's caps. A separate start, with the atom inside one of the surface's bonds to H, gives no value, as it stuck in a high minimum in r²SCAN+rVV10, from which rev-vdW-DF2 relaxed on to a lower structure or spin.", "r²SCAN+rVV10": -5.331, "rev-vdW-DF2": -5.792, "PBEsol": -6.409, "HSE06+D3(BJ)": -4.956}, {"member": "bare Ge(100), with buckled dimers (p(2×2))", "note": "Its own record lists a doubt, and the adatom is only metastable on the surface. A rearranged structure has an adsorption energy of -7.43 eV in r²SCAN+rVV10.", "r²SCAN+rVV10": -6.176, "rev-vdW-DF2": -6.578, "HSE06+D3(BJ)": -5.678}], "agreement": {"margin": 0.02, "all methods": {"on_each_member's_sign": {"agree": 2, "disagree": 0}, "on_each_pair's_order": {"agree": 1, "disagree": 0}}, "rev-vdW-DF2 against r²SCAN+rVV10": {"on_each_member's_sign": {"agree": 2, "disagree": 0}, "on_each_pair's_order": {"agree": 1, "disagree": 0}, "mean_difference": -0.431, "mean_absolute_difference_as_percent_of_the_mean_size": 7.5, "mean_absolute_difference_in_changes_between_members_as_percent_of_their_mean_size": 7.0}, "HSE06+D3(BJ) against r²SCAN+rVV10": {"on_each_member's_sign": {"agree": 2, "disagree": 0}, "on_each_pair's_order": {"agree": 1, "disagree": 0}, "mean_difference": 0.437, "mean_absolute_difference_as_percent_of_the_mean_size": 7.6, "mean_absolute_difference_in_changes_between_members_as_percent_of_their_mean_size": 14.6}}}]}